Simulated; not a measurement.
{"fragment": "AlH(CH3)2F", "formula": "AlC2H7F", "covered_by": "F*, 14 in the cell, or 13.0 a nm²", "face": "RuAl(100)", "about": "Part of a network of reactions for the thermal atomic layer deposition of RuAl on itself. The slab was cut from the crystal at rev-vdW-DF2's lattice (a = 2.993 Å), and is 8.8 Å thick, with its lowest 57% of atoms held and Al outermost. In rev-vdW-DF2 it had the lowest surface energy of 8 endings of 5 low-index faces that aren't polar, each in its smallest cell, at chemical potentials midway between those of the film's equilibria with its two neighbouring solids. In rev-vdW-DF2's tests of this slab with Cl, CO and an adatom, a finer k-mesh than the energies' moved an energy of adsorption by up to 0.02 eV (0.9%), a wider cell (where the site was the same) by 0.02 eV (0.9%), and more held layers by 0.02 eV (1.2%), where the percentages are of those energies' mean size.", "method": "Plane-wave PAW DFT in our DFT code. rev-vdW-DF2 made the structures and vibrations, from starts that learned potentials proposed, and r²SCAN+rVV10, optB88-vdW and RPBE are single points on those structures. optB88-vdW is close kin to rev-vdW-DF2, so their agreement shows little. RPBE has no dispersion, so it binds large fragments too weakly, to the slab and to each other. A star marks what is adsorbed. Energies are electronic, with no zero-point energy unless they say so. PET-MAD ran with D3 dispersion. The slab is Al48Ru36, with its lowest 48 atoms held, in a cell of 1.07 nm² by 27.5 Å, with a dipole correction. Its k-mesh is 2×2 shifted for structures and 3×3 for energies, which are extrapolated from a Gaussian smearing of 0.2 eV. Each energy had a search for lower electronic states. rev-vdW-DF2's also tested for a magnet, and the other methods have spin only where it found one. In a bond or a structure the slab's atoms are marked (s) and the layer's (l), and z is from the slab's highest atom under the layer alone. Atoms count as bonded within 1.22 times the sum of their covalent radii plus 0.1 Å, and hollows of different stacking aren't told apart. Wavenumbers are with the slab held still, so by the reduced mass the stretch of a bond to one of its atoms is too low, by up to about half where that atom is much the lighter. The layer is held still too, so the stretch of a heavy atom's bond to one of its light atoms can be several times too low. The layer's copies are spectators, and whatever the equation names is added to them. Every structure has that same count, which stay whole on the slab but are arranged anew, and its energy is taken against the layer alone, as its own search arranged it, which needn't be the lowest way. What is added can squeeze the spectators into the rest of a small cell, which can cost more than on a wide face at this coverage. Only a metal atom that is added, bare or in a complex, may bond to spectators, and not if one of its ligands is their like. Any other bond to one counts as another species, and so as another step. Whether such a layer would form, or last at a process's temperature, isn't tested here.", "the_layer_alone_in_rev-vdW-DF2": {"copies_by_their_bonds": {"F to 2 Al": 10, "F to 1 Al": 4}, "it_rebuilds_the_face": "It moves atoms of the slab by up to about 1.0 Å."}, "known_errors": ["Against 9 binding energies of H, O and small molecules on Ru, Rh and Ir, derived from measurements, the mean absolute error was 0.33 eV (29% of the mean size) in rev-vdW-DF2, 0.49 (43%) in r²SCAN+rVV10, 0.33 (29%) in optB88-vdW and 0.29 (25%) in RPBE. In rev-vdW-DF2, all of them were too strong. RPBE's error is mostly that of NH₃ and two alkanes, which it binds too weakly or not at all. In rev-vdW-DF2, 7 differences between them of over 0.2 eV (0.61 on average) were 25% off, and 100% had the right sign. So rev-vdW-DF2 missed our pass mark (0.2 eV and 25%, with differences under 50% off and 85% right in sign). Trends between faces are barely tested. No measured case had a halogen, a precursor or a large ligand, or was on Mo or a compound.", "In all 26 whole reactions that were checked against tabulated enthalpies (of metal halides, carbonyls and RuO₄), all four methods put the way from the gaseous precursor to the film too far uphill, by a mean 1.6 to 1.9 eV a molecule (47% to 57% of the mean size). Their spread doesn't show this error, and how it's shared among the steps is unknown.", "That check is of clean faces. Among spectators only two values were checked, water's binding among O on Ru and CO's barrier to burning among O on Rh (with 0.44 of a layer, against the measured 0.5), and the mean absolute error was 0.18 eV (20% of the mean size) in rev-vdW-DF2, 0.33 (37%) in r²SCAN+rVV10, 0.18 (21%) in optB88-vdW and 0.27 (30%) in RPBE. These are too few for a pass.", "A lower arrangement may exist. A fragment that is no step's reactant has seldom had such a start.", "Of 161 random states and tops on covered faces, a search twice as long from another seed found one lower by over 0.1 eV for 29 (18%), by 1.12 eV at most, and only a higher one for 25. It found one for 1 of the 2 that had none.", "In 14 random cases with no spin in the narrower cells, VASP's r²SCAN+rVV10 gave the saddles' heights over their two ends within 0.008 eV of this program's on average (1.0% of their mean size), and 0.04 eV at worst."], "search": "The learned potential PET-MAD relaxed 68 starts, and then 48 changes to the lowest. Some were set aside, as it bonded to a spectator (15 starts); it broke up (2 starts); one of the slab's atoms left its site (2 starts). Another learned potential relaxed the lowest again. DFT relaxed 5 of the proposed structures.", "reaction": "Al(solid) + 2 CH4(g) + HF(g) → AlH(CH3)2F* + H2(g)", "its_energy_eV": {"covered": {"rev-vdW-DF2": -0.44, "r²SCAN+rVV10": -0.72, "optB88-vdW": -0.9, "RPBE": 1.21, "range": "2.11 eV, 258% of their mean size (0.46 eV without RPBE)", "signs": "differ, but only by RPBE's"}, "clean": {"rev-vdW-DF2": -2.52, "r²SCAN+rVV10": -2.74, "optB88-vdW": -2.78, "RPBE": -1.42}}, "rise_from_the_clean_face_eV": {"rev-vdW-DF2": 2.08, "r²SCAN+rVV10": 2.02, "optB88-vdW": 1.88, "RPBE": 2.63, "range": "0.75 eV, 35% of their mean size (0.20 eV without RPBE)", "signs": "agree"}, "in_rev-vdW-DF2": {"bonded": "F to 1 Al; H to 1 Al", "bonded_on_the_clean_face": "Al to 4 Al and 1 Ru; C to 1 Al (×2); F to 1 Al; H to 1 Al", "bonds_to_the_slab_Å": {"F10–Al(s)": [1.82], "H11–Al(s)": [1.72]}, "own_bonds_Å": {"Al1–C2": 1.95, "Al1–C6": 1.95, "Al1–F10": 1.88, "Al1–H11": 1.81}, "bader_charge_e": -0.81, "bader_charges_e": {"Al1": 2.31, "C2": -0.72, "C6": -0.72, "F10": -0.94}, "work_function_eV": {"the_layer_alone": 6.66, "with_it": 5.71}, "to_the_nearest_spectators_Å": ["F10–F(l) 2.92", "H8–F(l) 3.01", "H11–F(l) 3.11"], "structure_Å": "Al1 0.00 0.00 2.23; C2 -1.49 0.85 3.16; H3 -2.48 0.47 2.85; H4 -1.38 0.63 4.24; H5 -1.50 1.94 3.03; C6 1.42 -0.91 3.21; H7 1.22 -0.79 4.29; H8 1.47 -1.99 3.00; H9 2.42 -0.49 3.00; F10 0.73 1.17 0.94; H11 -0.62 -1.05 0.89; Al(s) 0.88 1.32 -0.87; Al(s) -0.74 -1.16 -0.82; F(l) 3.63 0.97 0.59; F(l) 0.99 -3.92 0.75; F(l) -1.54 -4.01 0.66"}, "notes": ["AlH(CH3)2F* is bound differently on the clean face (Al to 4 Al and 1 Ru; C to 1 Al (×2); F to 1 Al; H to 1 Al), so the two faces' values are of unlike states."], "doubts": ["Some of these results are doubtful; see the notes after them."], "notes_on_the_results": {"doubts": ["AlH(CH3)2F*, with the layer, moves an atom of the slab by about 0.98 Å, so it doesn't simply lie on the face as that was cut."]}, "run_times": ["a search for a fragment's layers with the learned potential PET-MAD (109 atoms): 2,915 s on 16 vCPUs (AMD EPYC).", "anneals by molecular dynamics, and relaxations with a learned potential, and not DFT (98 atoms): 119 s on one shared H100.", "relaxations with a learned potential, and not DFT, 2 runs (98 to 109 atoms): 1 s each on one shared H100.", "rev-vdW-DF2 relaxation of a slab in our DFT code, 10 runs (98 to 109 atoms): 76 to 583 s each on 16 vCPUs (AMD EPYC, Intel Xeon).", "rev-vdW-DF2 single point on a slab in our DFT code, with a search for lower electronic states, 4 runs (98 to 109 atoms): 65 to 848 s each on 16 vCPUs (AMD EPYC, Intel Xeon).", "a search for a fragment's poses with the learned potential PET-MAD (95 atoms): 429 s on 16 vCPUs (AMD EPYC).", "a search for a fragment's poses among spectators with the learned potential PET-MAD (109 atoms): 573 s on 16 vCPUs (AMD EPYC).", "r²SCAN+rVV10 single point on a slab in our DFT code, with a search for lower electronic states, 2 runs (98 to 109 atoms): 108 to 176 s each on 16 vCPUs (AMD EPYC).", "optB88-vdW single point on a slab in our DFT code, with a search for lower electronic states, 2 runs (98 to 109 atoms): 55 to 181 s each on 16 vCPUs (AMD EPYC, Intel Xeon).", "RPBE single point on a slab in our DFT code, with a search for lower electronic states, 2 runs (98 to 109 atoms): 24 to 82 s each on 16 vCPUs (AMD EPYC, Intel Xeon).", "rev-vdW-DF2 force constants of an adsorbate by finite differences in our DFT code, 2 runs (109 atoms): 486 to 1,885 s each on 16 vCPUs (AMD EPYC, Intel Xeon)."]}